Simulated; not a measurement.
{"formula": "LaIrSbO", "space_group": "P4/nmm", "property": "Mössbauer parameters", "of": {"nucleus": "193Ir"}, "method": {"name": "r²SCAN", "program": "dft", "known_error": "These runs use's own PAW data, which differ from the ground state's."}, "notes": ["Spin–orbit coupling is left out, which can move the gradients at and beside Ir and Sb. In our tests it moved some heavy elements' by next to nothing, and Bi's in Bi₂Se₃ by over half."], "structure": {"origin_choice": 2, "cell": {"a": 4.218, "c": 9.038}, "sites": [["La", "2c", 0.25, 0.25, 0.372], ["Ir", "2a", 0.75, 0.25, 0], ["Sb", "2c", 0.25, 0.25, 0.831], ["O", "2b", 0.75, 0.25, 0.5]], "relaxed_in": "r²SCAN", "starting_structure": "a guess, made by putting other elements into a known structure and scaling its cell"}, "values": {"sites": {"Ir": {"isomer_shift_mm_per_s": -1.02, "quadrupole_splitting_mm_per_s": 0.83, "Vzz_1e21_V_per_m2": 5.38, "asymmetry": 0, "Vzz_axis": "along c"}}}, "ground_state": {"method": "r²SCAN", "program": "dft", "energy_above_hull_meV_per_atom": 18, "magnetic_order": "none"}, "notes_on_the_results": {"notes": ["The parameters are for atoms at rest. Velocities are for the γ ray of 73 keV. The splitting has the sign of eQVzz, for the ground level's tabulated quadrupole moment Q of +751 mb (Stone, IAEA, INDC(NDS)-0833, 2021).", "By Löwdin's projections in the DFT code, Ir's d orbitals hold 8.19 electrons, and dxy + dx²−y² − (dxz + dyz)/2 − dz² is −0.13, with z along the axis of Vzz. These counts move charge from anions to cations, so they compare only between sites with like neighbours, and to about 0.03 electron. A positive imbalance makes Vzz more positive, but uneven p orbitals, which aren't counted, often outweigh it.", "The isomer shift is against Ir metal, from the density at the nucleus by a straight line that is fitted to the measured shifts of 7 sites. So few sites make the known error itself unsure, and five of them are complex ions, which we calculated in salts of our own choice."]}, "run_times": {"this_property": ["r²SCAN single point with electric field gradients (8 atoms, 2,352 k-points): 67 s on 4 vCPUs (Intel Xeon).", "r²SCAN single point with electric field gradients on a coarser k-mesh as a check (8 atoms, 1,152 k-points): 28 s on 4 vCPUs (Intel Xeon).", "r²SCAN single point (8 atoms, 576 k-points): 17 s on 4 vCPUs (AMD EPYC).", "Together these used 7.5 vCPU-minutes."]}}